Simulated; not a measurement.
{"material": "amorphous Al₀.₉Si₀.₁O₁.₃₃N₀.₁₅ on 4H-SiC", "family": "amorphous insulators on GaN and silicon carbide", "design": {"channel": "4H-SiC", "host": "Al", "guest": "Si", "share": 0.1, "nitrogen": 0.1}, "what": "one periodic stack of amorphous Al₀.₉Si₀.₁O₁.₃₃N₀.₁₅ and 4H-SiC(0001), with two interfaces", "formula": "Al42C120H24N8O73Si125", "method": "Quenched from the melt with the learned potential PET-MAD, and partly relaxed in r²SCAN with the channel's inner planes held. The barriers use this stack's line-up, HSE06 edges for the channel, and dielectric-dependent PBE0 edges for the vibrating glass. The channel is two mirrored halves, whose backs are capped with hydrogen and face each other across a gap.", "check_against_measurements": {"summary": "Barriers for holes were compared with 18 photoemission values from three groups, mostly of simple oxides on GaN. A change of insulator within one group's values was 0.63 eV off, against 1.03 eV for predicting no change, but among the metal oxides alone it was hardly better than predicting no change. Barriers for electrons failed the same check (1.6 eV off, no better than no change), and oxynitrides, the interface's own dipole and the other properties are unchecked.", "properties": {"barrier for holes": {"bar": "missed, with an error in a change of 0.63 eV, where 0.5 was allowed and predicting no change gives 1.03", "least_change_taken_as_resolved": "0.65 eV"}}, "failed": {"barrier for electrons": "an error in a change of 1.63 eV, against a bar of 0.50 and 1.60 for predicting no change"}}, "caveats": ["The hybrid's gaps of these glasses can miss those of real films by about 2 eV either way. Silica's is 9.9 eV against a measured 8.9 (Afanas'ev and Stesmans, 2000), and MgO's barriers on GaN are 2.3 eV for holes and 0.1 for electrons, against a measured 1.2 and 2.8 (Supardan and colleagues, 2019)."], "caution": "Some of these results are doubtful; see the notes after them.", "against_photoemission": "This very pair wasn't compared. In the check's Al₂O₃ on 4H-SiC, the insulator's conduction edge over the channel's valence edge is 0.82 eV below one group's measured value, and the barrier for holes is 0.71 eV above one group's measured value. Nitrogen moves the valence edge, and this design may miss by another amount.", "quench_ps": 13.8, "barriers_ev": {"electrons": 1.072, "holes": 2.369}, "r2scan_gap_at_one_k_point_ev": 2.694, "largest_force_left_ev_angstrom": 0.133, "structure_from_learned_potential": {"lattice_angstrom": [[9.228, 5.328, 0.0], [-9.228, 5.328, 0.0], [0.0, 0.0, 44.526]], "sites_fractional": [["Si", 0.0025, 0.5036, 0.6127], ["Si", 0.1678, 0.8336, 0.6147], ["Si", 0.9963, 0.0018, 0.6158], ["Si", 0.1751, 0.3446, 0.6172], ["Si", 0.3367, 0.6711, 0.6154], ["Si", 0.3341, 0.1719, 0.616], ["Si", 0.5044, 0.5048, 0.6153], ["Si", 0.6635, 0.842, 0.615], ["Si", 0.4968, 0.0004, 0.617], ["Si", 0.6708, 0.3375, 0.6128], ["Si", 0.835, 0.6708, 0.6154], ["Si", 0.8372, 0.1721, 0.6177], ["C", 0.1692, 0.6698, 0.6006], ["C", 0.3323, 0.004, 0.6023], ["C", 0.1665, 0.1706, 0.6031], ["C", 0.3396, 0.5061, 0.601], ["C", 0.4982, 0.8375, 0.6005], ["C", 0.5012, 0.3364, 0.6016], ["C", 0.6693, 0.6733, 0.6023], ["C", 0.8334, 0.0051, 0.6015], ["C", 0.6671, 0.1675, 0.6022], ["C", 0.8361, 0.5063, 0.5999], ["C", 0.0014, 0.8361, 0.602], ["C", 0.0033, 0.3364, 0.6018], ["Si", 0.1675, 0.6672, 0.5584], ["Si", 0.3333, 0.0008, 0.5592], ["Si", 0.1664, 0.1675, 0.5597], ["Si", 0.3345, 0.5011, 0.559], ["Si", 0.4996, 0.834, 0.5588], ["Si", 0.4995, 0.3334, 0.5588], ["Si", 0.6668, 0.6679, 0.5591], ["Si", 0.8332, 0.0014, 0.5591], ["Si", 0.6667, 0.1659, 0.5594], ["Si", 0.8339, 0.5014, 0.5581], ["Si", 0.0, 0.8336, 0.559], ["Si", 0.0005, 0.3331, 0.5592], ["C", 0.1667, 0.5, 0.5449], ["C", 0.3333, 0.8333, 0.5449], ["C", 0.1667, 1.0, 0.5449], ["C", 0.3333, 0.3333, 0.5449], ["C", 0.5, 0.6667, 0.5449], ["C", 0.5, 0.1667, 0.5449], ["C", 0.6667, 0.5, 0.5449], ["C", 0.8333, 0.8333, 0.5449], ["C", 0.6667, 1.0, 0.5449], ["C", 0.8333, 0.3333, 0.5449], ["C", 0.0, 0.6667, 0.5449], ["C", 0.0, 0.1667, 0.5449], ["Si", 0.1667, 0.5, 0.5024], ["Si", 0.3333, 0.8333, 0.5024], ["Si", 0.1667, 1.0, 0.5024], ["Si", 0.3333, 0.3333, 0.5024], ["Si", 0.5, 0.6667, 0.5024], ["Si", 0.5, 0.1667, 0.5024], ["Si", 0.6667, 0.5, 0.5024], ["Si", 0.8333, 0.8333, 0.5024], ["Si", 0.6667, 1.0, 0.5024], ["Si", 0.8333, 0.3333, 0.5024], ["Si", 0.0, 0.6667, 0.5024], ["Si", 0.0, 0.1667, 0.5024], ["C", 0.1667, 0.6667, 0.4882], ["C", 0.3333, 0.0, 0.4882], ["C", 0.1667, 0.1667, 0.4882], ["C", 0.3333, 0.5, 0.4882], ["C", 0.5, 0.8333, 0.4882], ["C", 0.5, 0.3333, 0.4882], ["C", 0.6667, 0.6667, 0.4882], ["C", 0.8333, 0.0, 0.4882], ["C", 0.6667, 0.1667, 0.4882], ["C", 0.8333, 0.5, 0.4882], ["C", 0.0, 0.8333, 0.4882], ["C", 0.0, 0.3333, 0.4882], ["Si", 0.1667, 0.6667, 0.4458], ["Si", 0.3333, 0.0, 0.4458], ["Si", 0.1667, 0.1667, 0.4458], ["Si", 0.3333, 0.5, 0.4458], ["Si", 0.5, 0.8333, 0.4458], ["Si", 0.5, 0.3333, 0.4458], ["Si", 0.6667, 0.6667, 0.4458], ["Si", 0.8333, 0.0, 0.4458], ["Si", 0.6667, 0.1667, 0.4458], ["Si", 0.8333, 0.5, 0.4458], ["Si", 0.0, 0.8333, 0.4458], ["Si", 0.0, 0.3333, 0.4458], ["C", 1.0, 0.5, 0.4318], ["C", 0.1667, 0.8333, 0.4318], ["C", 0.0, 0.0, 0.4318], ["C", 0.1667, 0.3333, 0.4318], ["C", 0.3333, 0.6667, 0.4318], ["C", 0.3333, 0.1667, 0.4318], ["C", 0.5, 0.5, 0.4318], ["C", 0.6667, 0.8333, 0.4318], ["C", 0.5, 1.0, 0.4318], ["C", 0.6667, 0.3333, 0.4318], ["C", 0.8333, 0.6667, 0.4318], ["C", 0.8333, 0.1667, 0.4318], ["Si", 1.0, 0.5, 0.3893], ["Si", 0.1667, 0.8333, 0.3893], ["Si", 0.0, 0.0, 0.3893], ["Si", 0.1667, 0.3333, 0.3893], ["Si", 0.3333, 0.6667, 0.3893], ["Si", 0.3333, 0.1667, 0.3893], ["Si", 0.5, 0.5, 0.3893], ["Si", 0.6667, 0.8333, 0.3893], ["Si", 0.5, 1.0, 0.3893], ["Si", 0.6667, 0.3333, 0.3893], ["Si", 0.8333, 0.6667, 0.3893], ["Si", 0.8333, 0.1667, 0.3893], ["C", 0.1667, 0.6667, 0.3751], ["C", 0.3333, 0.0, 0.3751], ["C", 0.1667, 0.1667, 0.3751], ["C", 0.3333, 0.5, 0.3751], ["C", 0.5, 0.8333, 0.3751], ["C", 0.5, 0.3333, 0.3751], ["C", 0.6667, 0.6667, 0.3751], ["C", 0.8333, 0.0, 0.3751], ["C", 0.6667, 0.1667, 0.3751], ["C", 0.8333, 0.5, 0.3751], ["C", 0.0, 0.8333, 0.3751], ["C", 0.0, 0.3333, 0.3751], ["H", 0.1667, 0.6667, 0.3511], ["H", 0.3333, 0.0, 0.3511], ["H", 0.1667, 0.1667, 0.3511], ["H", 0.3333, 0.5, 0.3511], ["H", 0.5, 0.8333, 0.3511], ["H", 0.5, 0.3333, 0.3511], ["H", 0.6667, 0.6667, 0.3511], ["H", 0.8333, 0.0, 0.3511], ["H", 0.6667, 0.1667, 0.3511], ["H", 0.8333, 0.5, 0.3511], ["H", 0.0, 0.8333, 0.3511], ["H", 0.0, 0.3333, 0.3511], ["Si", 0.0019, 0.5042, 0.0011], ["Si", 0.1669, 0.8332, 0.0014], ["Si", 0.9955, 0.0036, 0.9985], ["Si", 0.173, 0.3356, 0.995], ["Si", 0.329, 0.667, 0.0003], ["Si", 0.3286, 0.1624, 0.0001], ["Si", 0.4971, 0.5031, 1.0], ["Si", 0.668, 0.8352, 0.0006], ["Si", 0.5007, 0.0039, 0.0012], ["Si", 0.6673, 0.3328, 0.9994], ["Si", 0.8266, 0.6637, 0.0001], ["Si", 0.8247, 0.1604, 0.9983], ["C", 0.1662, 0.6676, 0.0157], ["C", 0.333, 0.0001, 0.015], ["C", 0.166, 0.1683, 0.0134], ["C", 0.3308, 0.5013, 0.0137], ["C", 0.499, 0.8344, 0.013], ["C", 0.498, 0.3334, 0.0123], ["C", 0.6645, 0.6674, 0.0147], ["C", 0.8301, 0.0005, 0.0147], ["C", 0.6658, 0.1677, 0.0148], ["C", 0.8322, 0.5004, 0.0144], ["C", 0.9968, 0.8328, 0.0125], ["C", 0.999, 0.3312, 0.0104], ["Si", 0.1666, 0.6666, 0.0573], ["Si", 0.3333, 0.0003, 0.0571], ["Si", 0.1665, 0.1676, 0.0558], ["Si", 0.3322, 0.4994, 0.0561], ["Si", 0.4999, 0.8335, 0.0563], ["Si", 0.4994, 0.3333, 0.0559], ["Si", 0.6665, 0.667, 0.0568], ["Si", 0.8331, 0.0005, 0.0566], ["Si", 0.667, 0.167, 0.0568], ["Si", 0.833, 0.5, 0.0566], ["Si", 0.9992, 0.8334, 0.0559], ["Si", 0.0001, 0.3321, 0.0551], ["C", 0.1667, 0.5, 0.0706], ["C", 0.3333, 0.8333, 0.0706], ["C", 0.1667, 1.0, 0.0706], ["C", 0.3333, 0.3333, 0.0706], ["C", 0.5, 0.6667, 0.0706], ["C", 0.5, 0.1667, 0.0706], ["C", 0.6667, 0.5, 0.0706], ["C", 0.8333, 0.8333, 0.0706], ["C", 0.6667, 1.0, 0.0706], ["C", 0.8333, 0.3333, 0.0706], ["C", 0.0, 0.6667, 0.0706], ["C", 0.0, 0.1667, 0.0706], ["Si", 0.1667, 0.5, 0.1131], ["Si", 0.3333, 0.8333, 0.1131], ["Si", 0.1667, 1.0, 0.1131], ["Si", 0.3333, 0.3333, 0.1131], ["Si", 0.5, 0.6667, 0.1131], ["Si", 0.5, 0.1667, 0.1131], ["Si", 0.6667, 0.5, 0.1131], ["Si", 0.8333, 0.8333, 0.1131], ["Si", 0.6667, 1.0, 0.1131], ["Si", 0.8333, 0.3333, 0.1131], ["Si", 0.0, 0.6667, 0.1131], ["Si", 0.0, 0.1667, 0.1131], ["C", 0.1667, 0.6667, 0.1273], ["C", 0.3333, 0.0, 0.1273], ["C", 0.1667, 0.1667, 0.1273], ["C", 0.3333, 0.5, 0.1273], ["C", 0.5, 0.8333, 0.1273], ["C", 0.5, 0.3333, 0.1273], ["C", 0.6667, 0.6667, 0.1273], ["C", 0.8333, 0.0, 0.1273], ["C", 0.6667, 0.1667, 0.1273], ["C", 0.8333, 0.5, 0.1273], ["C", 0.0, 0.8333, 0.1273], ["C", 0.0, 0.3333, 0.1273], ["Si", 0.1667, 0.6667, 0.1697], ["Si", 0.3333, 0.0, 0.1697], ["Si", 0.1667, 0.1667, 0.1697], ["Si", 0.3333, 0.5, 0.1697], ["Si", 0.5, 0.8333, 0.1697], ["Si", 0.5, 0.3333, 0.1697], ["Si", 0.6667, 0.6667, 0.1697], ["Si", 0.8333, 0.0, 0.1697], ["Si", 0.6667, 0.1667, 0.1697], ["Si", 0.8333, 0.5, 0.1697], ["Si", 0.0, 0.8333, 0.1697], ["Si", 0.0, 0.3333, 0.1697], ["C", 1.0, 0.5, 0.1837], ["C", 0.1667, 0.8333, 0.1837], ["C", 0.0, 0.0, 0.1837], ["C", 0.1667, 0.3333, 0.1837], ["C", 0.3333, 0.6667, 0.1837], ["C", 0.3333, 0.1667, 0.1837], ["C", 0.5, 0.5, 0.1837], ["C", 0.6667, 0.8333, 0.1837], ["C", 0.5, 1.0, 0.1837], ["C", 0.6667, 0.3333, 0.1837], ["C", 0.8333, 0.6667, 0.1837], ["C", 0.8333, 0.1667, 0.1837], ["Si", 1.0, 0.5, 0.2262], ["Si", 0.1667, 0.8333, 0.2262], ["Si", 0.0, 0.0, 0.2262], ["Si", 0.1667, 0.3333, 0.2262], ["Si", 0.3333, 0.6667, 0.2262], ["Si", 0.3333, 0.1667, 0.2262], ["Si", 0.5, 0.5, 0.2262], ["Si", 0.6667, 0.8333, 0.2262], ["Si", 0.5, 1.0, 0.2262], ["Si", 0.6667, 0.3333, 0.2262], ["Si", 0.8333, 0.6667, 0.2262], ["Si", 0.8333, 0.1667, 0.2262], ["C", 0.1667, 0.6667, 0.2404], ["C", 0.3333, 0.0, 0.2404], ["C", 0.1667, 0.1667, 0.2404], ["C", 0.3333, 0.5, 0.2404], ["C", 0.5, 0.8333, 0.2404], ["C", 0.5, 0.3333, 0.2404], ["C", 0.6667, 0.6667, 0.2404], ["C", 0.8333, 0.0, 0.2404], ["C", 0.6667, 0.1667, 0.2404], ["C", 0.8333, 0.5, 0.2404], ["C", 0.0, 0.8333, 0.2404], ["C", 0.0, 0.3333, 0.2404], ["H", 0.1667, 0.6667, 0.2644], ["H", 0.3333, 0.0, 0.2644], ["H", 0.1667, 0.1667, 0.2644], ["H", 0.3333, 0.5, 0.2644], ["H", 0.5, 0.8333, 0.2644], ["H", 0.5, 0.3333, 0.2644], ["H", 0.6667, 0.6667, 0.2644], ["H", 0.8333, 0.0, 0.2644], ["H", 0.6667, 0.1667, 0.2644], ["H", 0.8333, 0.5, 0.2644], ["H", 0.0, 0.8333, 0.2644], ["H", 0.0, 0.3333, 0.2644], ["O", 0.6452, 0.9563, 0.9042], ["Al", 0.3277, 0.5317, 0.9394], ["O", 0.3331, 0.3738, 0.7001], ["Al", 0.3718, 0.5969, 0.8351], ["Al", 0.7769, 0.1262, 0.888], ["Al", 0.0496, 0.0834, 0.8845], ["Al", 0.6862, 0.4959, 0.6742], ["O", 0.6676, 0.7652, 0.7552], ["O", 0.1246, 0.5595, 0.7043], ["O", 0.8021, 0.8729, 0.6982], ["Al", 0.1681, 0.8985, 0.8829], ["O", 0.9004, 0.4131, 0.8576], ["O", 0.9199, 0.0982, 0.9063], ["O", 0.6459, 0.1743, 0.8612], ["O", 0.6364, 0.9867, 0.7014], ["Al", 0.5519, 0.7821, 0.8896], ["Al", 0.2996, 0.3731, 0.7406], ["Al", 0.6071, 0.496, 0.8454], ["N", 0.6935, 0.4132, 0.8231], ["O", 0.3069, 0.1302, 0.9629], ["Si", 0.8092, 0.7718, 0.8805], ["N", 0.988, 0.0232, 0.9615], ["O", 0.496, 0.6414, 0.9171], ["Al", 0.0968, 0.5302, 0.7421], ["O", 0.1454, 0.1906, 0.745], ["O", 0.9435, 0.3751, 0.7574], ["O", 0.766, 0.2447, 0.9141], ["O", 0.7771, 0.1223, 0.9616], ["O", 0.3617, 0.2009, 0.8142], ["O", 0.8152, 0.4357, 0.6984], ["Al", 0.3652, 0.5249, 0.6732], ["O", 0.97, 0.9797, 0.6521], ["O", 0.2937, 0.1093, 0.7064], ["Al", 0.7669, 0.5605, 0.7969], ["Al", 0.838, 0.0942, 0.8149], ["O", 0.6732, 0.7694, 0.864], ["O", 0.1911, 0.8347, 0.9649], ["O", 0.4231, 0.4675, 0.8396], ["O", 0.8432, 0.0848, 0.7522], ["O", 0.8846, 0.1563, 0.8529], ["Si", 0.3228, 0.038, 0.8232], ["Al", 0.4972, 0.8819, 0.7944], ["Al", 0.1625, 0.1563, 0.9454], ["O", 0.547, 0.3277, 0.696], ["Al", 0.8274, 0.9942, 0.94], ["N", 0.6881, 0.3313, 0.9612], ["O", 0.6981, 0.3632, 0.6491], ["O", 0.6829, 0.8352, 0.9632], ["Al", 0.925, 0.5685, 0.8768], ["Al", 0.3097, 0.8561, 0.7411], ["Al", 0.1535, 0.6783, 0.9382], ["O", 0.2371, 0.9614, 0.7536], ["O", 0.4852, 0.6818, 0.6985], ["O", 0.4717, 0.9811, 0.6532], ["O", 0.1644, 0.8149, 0.6526], ["Si", 0.7502, 0.3101, 0.8386], ["N", 0.3333, 0.6714, 0.6542], ["N", 0.8407, 0.1818, 0.6565], ["O", 0.1748, 0.0821, 0.9101], ["Al", 0.3401, 0.2719, 0.8486], ["Al", 0.0628, 0.3094, 0.8413], ["O", 0.4128, 0.9654, 0.8104], ["O", 0.7582, 0.4751, 0.7626], ["Al", 0.6498, 0.7175, 0.7162], ["O", 0.431, 0.6886, 0.8001], ["O", 0.4929, 0.1278, 0.9188], ["O", 0.9478, 0.5905, 0.9155], ["Al", 0.7745, 0.3202, 0.7738], ["O", 0.1908, 0.4401, 0.7528], ["Al", 0.6498, 0.6743, 0.943], ["Al", 0.3369, 0.9958, 0.942], ["Al", 0.9809, 0.8737, 0.8254], ["Al", 0.4775, 0.8412, 0.6784], ["O", 0.6527, 0.6236, 0.8087], ["O", 0.5029, 0.3361, 0.8713], ["O", 0.7801, 0.6079, 0.8697], ["O", 0.5023, 0.5311, 0.9636], ["O", 0.1049, 0.7087, 0.867], ["O", 0.9365, 0.7137, 0.802], ["Al", 0.2489, 0.9509, 0.6825], ["Al", 0.0838, 0.8235, 0.7756], ["O", 0.7765, 0.2346, 0.808], ["Al", 0.8415, 0.5021, 0.947], ["O", 0.6502, 0.8621, 0.6513], ["O", 0.1832, 0.4996, 0.8457], ["O", 0.3371, 0.1724, 0.654], ["O", 0.503, 0.0255, 0.9636], ["Al", 0.9193, 0.834, 0.6777], ["O", 0.9034, 0.9641, 0.8078], ["O", 0.794, 0.6333, 0.9628], ["O", 0.5159, 0.5031, 0.6532], ["O", 0.402, 0.7259, 0.8642], ["O", 0.7904, 0.7869, 0.9162], ["O", 0.8294, 0.6683, 0.6539], ["O", 0.6979, 0.5852, 0.7091], ["O", 0.3093, 0.6608, 0.9633], ["Al", 0.2166, 0.6326, 0.8756], ["O", 0.6572, 0.2164, 0.7442], ["O", 0.6805, 0.9586, 0.7977], ["O", 0.4852, 0.9085, 0.7546], ["N", 0.9829, 0.8936, 0.8674], ["O", 0.2099, 0.3749, 0.6525], ["O", 0.0092, 0.5376, 0.9645], ["O", 0.3259, 0.8551, 0.7011], ["Al", 0.4927, 0.1679, 0.8803], ["O", 0.0728, 0.8883, 0.6997], ["Al", 0.0269, 0.259, 0.7628], ["Al", 0.1313, 0.0202, 0.7334], ["Al", 0.685, 0.404, 0.7263], ["Si", 0.3792, 0.2568, 0.6874], ["O", 0.1517, 0.703, 0.7589], ["Al", 0.1614, 0.6455, 0.6706], ["Al", 0.7761, 0.0044, 0.6759], ["O", 0.2442, 0.8522, 0.9141], ["O", 0.9755, 0.8947, 0.756], ["Si", 0.6489, 0.1768, 0.9415], ["O", 0.4646, 0.4745, 0.7574], ["O", 0.1556, 0.9308, 0.8107], ["O", 0.1593, 0.2299, 0.8589], ["Al", 0.8283, 0.9199, 0.7702], ["Al", 0.6585, 0.0506, 0.7386], ["N", 0.3168, 0.0449, 0.8616], ["Al", 0.54, 0.6254, 0.7803], ["Al", 0.8475, 0.3506, 0.6689], ["O", 0.0016, 0.507, 0.6502], ["N", 0.2072, 0.3443, 0.9566], ["O", 0.2075, 0.5746, 0.9128], ["O", 0.0225, 0.2475, 0.8032]]}, "structure_after_r2scan": {"lattice_angstrom": [[9.228, 5.328, 0.0], [-9.228, 5.328, 0.0], [0.0, 0.0, 44.526]], "sites_fractional": [["Si", 0.0011, 0.5009, 0.6132], ["Si", 0.1655, 0.8295, 0.6146], ["Si", 0.9917, 0.9934, 0.617], ["Si", 0.171, 0.3385, 0.617], ["Si", 0.3339, 0.6655, 0.6152], ["Si", 0.3332, 0.1688, 0.6161], ["Si", 0.5017, 0.5007, 0.6145], ["Si", 0.6617, 0.8371, 0.6148], ["Si", 0.4941, 0.9957, 0.6173], ["Si", 0.6717, 0.3351, 0.6142], ["Si", 0.834, 0.6674, 0.6136], ["Si", 0.8353, 0.1664, 0.6177], ["C", 0.1675, 0.6662, 0.6005], ["C", 0.3309, 0.001, 0.6023], ["C", 0.1634, 0.1649, 0.6037], ["C", 0.3366, 0.5008, 0.6007], ["C", 0.4965, 0.8334, 0.6005], ["C", 0.5017, 0.3333, 0.6018], ["C", 0.6667, 0.6695, 0.6016], ["C", 0.8318, 0.0004, 0.6015], ["C", 0.6652, 0.1644, 0.6029], ["C", 0.8347, 0.5017, 0.5998], ["C", 0.0009, 0.8332, 0.6014], ["C", 0.001, 0.3332, 0.6018], ["Si", 0.167, 0.6665, 0.5585], ["Si", 0.3329, 0.0002, 0.5593], ["Si", 0.1654, 0.166, 0.56], ["Si", 0.3341, 0.5004, 0.5588], ["Si", 0.4993, 0.8334, 0.5588], ["Si", 0.4999, 0.3329, 0.5589], ["Si", 0.6662, 0.6674, 0.5589], ["Si", 0.8331, 0.0006, 0.5593], ["Si", 0.6662, 0.1656, 0.5597], ["Si", 0.8337, 0.5003, 0.5581], ["Si", 0.0003, 0.8336, 0.5589], ["Si", 0.0001, 0.3327, 0.5593], ["C", 0.1667, 0.5, 0.5449], ["C", 0.3333, 0.8333, 0.5449], ["C", 0.1667, 1.0, 0.5449], ["C", 0.3333, 0.3333, 0.5449], ["C", 0.5, 0.6667, 0.5449], ["C", 0.5, 0.1667, 0.5449], ["C", 0.6667, 0.5, 0.5449], ["C", 0.8333, 0.8333, 0.5449], ["C", 0.6667, 1.0, 0.5449], ["C", 0.8333, 0.3333, 0.5449], ["C", 0.0, 0.6667, 0.5449], ["C", 0.0, 0.1667, 0.5449], ["Si", 0.1667, 0.5, 0.5024], ["Si", 0.3333, 0.8333, 0.5024], ["Si", 0.1667, 1.0, 0.5024], ["Si", 0.3333, 0.3333, 0.5024], ["Si", 0.5, 0.6667, 0.5024], ["Si", 0.5, 0.1667, 0.5024], ["Si", 0.6667, 0.5, 0.5024], ["Si", 0.8333, 0.8333, 0.5024], ["Si", 0.6667, 1.0, 0.5024], ["Si", 0.8333, 0.3333, 0.5024], ["Si", 0.0, 0.6667, 0.5024], ["Si", 0.0, 0.1667, 0.5024], ["C", 0.1667, 0.6667, 0.4882], ["C", 0.3333, 0.0, 0.4882], ["C", 0.1667, 0.1667, 0.4882], ["C", 0.3333, 0.5, 0.4882], ["C", 0.5, 0.8333, 0.4882], ["C", 0.5, 0.3333, 0.4882], ["C", 0.6667, 0.6667, 0.4882], ["C", 0.8333, 0.0, 0.4882], ["C", 0.6667, 0.1667, 0.4882], ["C", 0.8333, 0.5, 0.4882], ["C", 0.0, 0.8333, 0.4882], ["C", 0.0, 0.3333, 0.4882], ["Si", 0.1667, 0.6667, 0.4458], ["Si", 0.3333, 0.0, 0.4458], ["Si", 0.1667, 0.1667, 0.4458], ["Si", 0.3333, 0.5, 0.4458], ["Si", 0.5, 0.8333, 0.4458], ["Si", 0.5, 0.3333, 0.4458], ["Si", 0.6667, 0.6667, 0.4458], ["Si", 0.8333, 0.0, 0.4458], ["Si", 0.6667, 0.1667, 0.4458], ["Si", 0.8333, 0.5, 0.4458], ["Si", 0.0, 0.8333, 0.4458], ["Si", 0.0, 0.3333, 0.4458], ["C", 1.0, 0.5, 0.4318], ["C", 0.1667, 0.8333, 0.4318], ["C", 0.0, 0.0, 0.4318], ["C", 0.1667, 0.3333, 0.4318], ["C", 0.3333, 0.6667, 0.4318], ["C", 0.3333, 0.1667, 0.4318], ["C", 0.5, 0.5, 0.4318], ["C", 0.6667, 0.8333, 0.4318], ["C", 0.5, 1.0, 0.4318], ["C", 0.6667, 0.3333, 0.4318], ["C", 0.8333, 0.6667, 0.4318], ["C", 0.8333, 0.1667, 0.4318], ["Si", 1.0, 0.5, 0.3893], ["Si", 0.1667, 0.8333, 0.3893], ["Si", 0.0, 0.0, 0.3893], ["Si", 0.1667, 0.3333, 0.3893], ["Si", 0.3333, 0.6667, 0.3893], ["Si", 0.3333, 0.1667, 0.3893], ["Si", 0.5, 0.5, 0.3893], ["Si", 0.6667, 0.8333, 0.3893], ["Si", 0.5, 1.0, 0.3893], ["Si", 0.6667, 0.3333, 0.3893], ["Si", 0.8333, 0.6667, 0.3893], ["Si", 0.8333, 0.1667, 0.3893], ["C", 0.1667, 0.6667, 0.3751], ["C", 0.3333, 0.0, 0.3751], ["C", 0.1667, 0.1667, 0.3751], ["C", 0.3333, 0.5, 0.3751], ["C", 0.5, 0.8333, 0.3751], ["C", 0.5, 0.3333, 0.3751], ["C", 0.6667, 0.6667, 0.3751], ["C", 0.8333, 0.0, 0.3751], ["C", 0.6667, 0.1667, 0.3751], ["C", 0.8333, 0.5, 0.3751], ["C", 0.0, 0.8333, 0.3751], ["C", 0.0, 0.3333, 0.3751], ["H", 0.1667, 0.6667, 0.3511], ["H", 0.3333, 0.0, 0.3511], ["H", 0.1667, 0.1667, 0.3511], ["H", 0.3333, 0.5, 0.3511], ["H", 0.5, 0.8333, 0.3511], ["H", 0.5, 0.3333, 0.3511], ["H", 0.6667, 0.6667, 0.3511], ["H", 0.8333, 0.0, 0.3511], ["H", 0.6667, 0.1667, 0.3511], ["H", 0.8333, 0.5, 0.3511], ["H", 0.0, 0.8333, 0.3511], ["H", 0.0, 0.3333, 0.3511], ["Si", 0.0015, 0.504, 0.0005], ["Si", 0.1698, 0.8344, 0.0011], ["Si", 0.9988, 0.0, 0.0002], ["Si", 0.1722, 0.3348, 0.9968], ["Si", 0.3306, 0.6661, 0.0009], ["Si", 0.3295, 0.1608, 0.0005], ["Si", 0.4978, 0.5016, 0.0007], ["Si", 0.6702, 0.8332, 0.0003], ["Si", 0.5046, 0.0037, 0.0002], ["Si", 0.6648, 0.3276, 0.9986], ["Si", 0.8273, 0.6606, 0.0003], ["Si", 0.8316, 0.1624, 0.0], ["C", 0.1669, 0.6674, 0.0151], ["C", 0.3361, 0.9997, 0.0147], ["C", 0.1673, 0.1673, 0.0143], ["C", 0.332, 0.5007, 0.0143], ["C", 0.5011, 0.8334, 0.0125], ["C", 0.4983, 0.3319, 0.0124], ["C", 0.6659, 0.6662, 0.0148], ["C", 0.8322, 0.9978, 0.0154], ["C", 0.6679, 0.1667, 0.0148], ["C", 0.8311, 0.4965, 0.0139], ["C", 0.9984, 0.8298, 0.013], ["C", 0.002, 0.3343, 0.0116], ["Si", 0.1665, 0.6665, 0.057], ["Si", 0.334, 0.0002, 0.0568], ["Si", 0.1667, 0.1674, 0.0563], ["Si", 0.3323, 0.4995, 0.0565], ["Si", 0.5006, 0.8335, 0.0561], ["Si", 0.4995, 0.3328, 0.0559], ["Si", 0.6668, 0.667, 0.0568], ["Si", 0.8329, 0.9993, 0.0569], ["Si", 0.667, 0.1669, 0.0566], ["Si", 0.8326, 0.4988, 0.0564], ["Si", 0.9994, 0.8324, 0.0561], ["Si", 0.0007, 0.3334, 0.0555], ["C", 0.1667, 0.5, 0.0706], ["C", 0.3333, 0.8333, 0.0706], ["C", 0.1667, 1.0, 0.0706], ["C", 0.3333, 0.3333, 0.0706], ["C", 0.5, 0.6667, 0.0706], ["C", 0.5, 0.1667, 0.0706], ["C", 0.6667, 0.5, 0.0706], ["C", 0.8333, 0.8333, 0.0706], ["C", 0.6667, 1.0, 0.0706], ["C", 0.8333, 0.3333, 0.0706], ["C", 0.0, 0.6667, 0.0706], ["C", 0.0, 0.1667, 0.0706], ["Si", 0.1667, 0.5, 0.1131], ["Si", 0.3333, 0.8333, 0.1131], ["Si", 0.1667, 1.0, 0.1131], ["Si", 0.3333, 0.3333, 0.1131], ["Si", 0.5, 0.6667, 0.1131], ["Si", 0.5, 0.1667, 0.1131], ["Si", 0.6667, 0.5, 0.1131], ["Si", 0.8333, 0.8333, 0.1131], ["Si", 0.6667, 1.0, 0.1131], ["Si", 0.8333, 0.3333, 0.1131], ["Si", 0.0, 0.6667, 0.1131], ["Si", 0.0, 0.1667, 0.1131], ["C", 0.1667, 0.6667, 0.1273], ["C", 0.3333, 0.0, 0.1273], ["C", 0.1667, 0.1667, 0.1273], ["C", 0.3333, 0.5, 0.1273], ["C", 0.5, 0.8333, 0.1273], ["C", 0.5, 0.3333, 0.1273], ["C", 0.6667, 0.6667, 0.1273], ["C", 0.8333, 0.0, 0.1273], ["C", 0.6667, 0.1667, 0.1273], ["C", 0.8333, 0.5, 0.1273], ["C", 0.0, 0.8333, 0.1273], ["C", 0.0, 0.3333, 0.1273], ["Si", 0.1667, 0.6667, 0.1697], ["Si", 0.3333, 0.0, 0.1697], ["Si", 0.1667, 0.1667, 0.1697], ["Si", 0.3333, 0.5, 0.1697], ["Si", 0.5, 0.8333, 0.1697], ["Si", 0.5, 0.3333, 0.1697], ["Si", 0.6667, 0.6667, 0.1697], ["Si", 0.8333, 0.0, 0.1697], ["Si", 0.6667, 0.1667, 0.1697], ["Si", 0.8333, 0.5, 0.1697], ["Si", 0.0, 0.8333, 0.1697], ["Si", 0.0, 0.3333, 0.1697], ["C", 1.0, 0.5, 0.1837], ["C", 0.1667, 0.8333, 0.1837], ["C", 0.0, 0.0, 0.1837], ["C", 0.1667, 0.3333, 0.1837], ["C", 0.3333, 0.6667, 0.1837], ["C", 0.3333, 0.1667, 0.1837], ["C", 0.5, 0.5, 0.1837], ["C", 0.6667, 0.8333, 0.1837], ["C", 0.5, 1.0, 0.1837], ["C", 0.6667, 0.3333, 0.1837], ["C", 0.8333, 0.6667, 0.1837], ["C", 0.8333, 0.1667, 0.1837], ["Si", 1.0, 0.5, 0.2262], ["Si", 0.1667, 0.8333, 0.2262], ["Si", 0.0, 0.0, 0.2262], ["Si", 0.1667, 0.3333, 0.2262], ["Si", 0.3333, 0.6667, 0.2262], ["Si", 0.3333, 0.1667, 0.2262], ["Si", 0.5, 0.5, 0.2262], ["Si", 0.6667, 0.8333, 0.2262], ["Si", 0.5, 1.0, 0.2262], ["Si", 0.6667, 0.3333, 0.2262], ["Si", 0.8333, 0.6667, 0.2262], ["Si", 0.8333, 0.1667, 0.2262], ["C", 0.1667, 0.6667, 0.2404], ["C", 0.3333, 0.0, 0.2404], ["C", 0.1667, 0.1667, 0.2404], ["C", 0.3333, 0.5, 0.2404], ["C", 0.5, 0.8333, 0.2404], ["C", 0.5, 0.3333, 0.2404], ["C", 0.6667, 0.6667, 0.2404], ["C", 0.8333, 0.0, 0.2404], ["C", 0.6667, 0.1667, 0.2404], ["C", 0.8333, 0.5, 0.2404], ["C", 0.0, 0.8333, 0.2404], ["C", 0.0, 0.3333, 0.2404], ["H", 0.1667, 0.6667, 0.2644], ["H", 0.3333, 0.0, 0.2644], ["H", 0.1667, 0.1667, 0.2644], ["H", 0.3333, 0.5, 0.2644], ["H", 0.5, 0.8333, 0.2644], ["H", 0.5, 0.3333, 0.2644], ["H", 0.6667, 0.6667, 0.2644], ["H", 0.8333, 0.0, 0.2644], ["H", 0.6667, 0.1667, 0.2644], ["H", 0.8333, 0.5, 0.2644], ["H", 0.0, 0.8333, 0.2644], ["H", 0.0, 0.3333, 0.2644], ["O", 0.5863, 0.9063, 0.8952], ["Al", 0.3258, 0.5213, 0.9406], ["O", 0.3183, 0.348, 0.6992], ["Al", 0.3325, 0.5327, 0.8323], ["Al", 0.7374, 0.0686, 0.8873], ["Al", 0.0243, 0.0255, 0.8871], ["Al", 0.6702, 0.4981, 0.671], ["O", 0.6459, 0.7184, 0.754], ["O", 0.1214, 0.5379, 0.7036], ["O", 0.8009, 0.8788, 0.7002], ["Al", 0.1356, 0.8246, 0.8768], ["O", 0.8674, 0.355, 0.8547], ["O", 0.8851, 0.0407, 0.907], ["O", 0.6142, 0.1265, 0.8599], ["O", 0.6204, 0.9661, 0.701], ["Al", 0.5246, 0.7338, 0.8848], ["Al", 0.258, 0.3287, 0.7385], ["Al", 0.5744, 0.4326, 0.8385], ["N", 0.6721, 0.3515, 0.815], ["O", 0.3045, 0.1308, 0.9635], ["Si", 0.7803, 0.7098, 0.8772], ["N", 0.9978, 0.0123, 0.9628], ["O", 0.4827, 0.6169, 0.9164], ["Al", 0.0378, 0.4735, 0.7385], ["O", 0.1166, 0.1452, 0.7442], ["O", 0.9019, 0.3331, 0.7629], ["O", 0.7214, 0.1817, 0.9143], ["O", 0.8125, 0.1336, 0.9643], ["O", 0.332, 0.1446, 0.8122], ["O", 0.8302, 0.3784, 0.7058], ["Al", 0.3529, 0.5088, 0.6732], ["O", 0.9548, 0.9581, 0.6528], ["O", 0.3021, 0.0905, 0.7062], ["Al", 0.7408, 0.5167, 0.7918], ["Al", 0.8034, 0.0338, 0.8151], ["O", 0.6527, 0.7239, 0.8613], ["O", 0.1923, 0.8359, 0.9643], ["O", 0.3879, 0.4065, 0.8358], ["O", 0.8122, 0.0392, 0.7539], ["O", 0.8507, 0.0982, 0.8534], ["Si", 0.2959, 0.9835, 0.8215], ["Al", 0.4672, 0.8254, 0.7933], ["Al", 0.162, 0.1597, 0.9476], ["O", 0.5516, 0.333, 0.697], ["Al", 0.8415, 0.0045, 0.9461], ["N", 0.6746, 0.3205, 0.9597], ["O", 0.7036, 0.3642, 0.6512], ["O", 0.6898, 0.8315, 0.9621], ["Al", 0.8896, 0.5092, 0.8728], ["Al", 0.2769, 0.7998, 0.7395], ["Al", 0.1677, 0.6737, 0.9407], ["O", 0.2127, 0.9138, 0.7521], ["O", 0.4796, 0.6631, 0.6978], ["O", 0.4668, 0.9703, 0.6533], ["O", 0.1616, 0.8073, 0.652], ["Si", 0.7195, 0.2499, 0.836], ["N", 0.3305, 0.6605, 0.6538], ["N", 0.8389, 0.1723, 0.6563], ["O", 0.166, 0.0632, 0.914], ["Al", 0.3064, 0.2149, 0.8462], ["Al", 0.0287, 0.2442, 0.8416], ["O", 0.3881, 0.9124, 0.8099], ["O", 0.7189, 0.4298, 0.7578], ["Al", 0.6482, 0.7109, 0.7142], ["O", 0.395, 0.6317, 0.7983], ["O", 0.4512, 0.1035, 0.9179], ["O", 0.8905, 0.5263, 0.9104], ["Al", 0.726, 0.2743, 0.7782], ["O", 0.1351, 0.3827, 0.7482], ["Al", 0.643, 0.6615, 0.942], ["Al", 0.2689, 0.9852, 0.9351], ["Al", 0.9554, 0.8226, 0.8242], ["Al", 0.4747, 0.8264, 0.6764], ["O", 0.6174, 0.5627, 0.8058], ["O", 0.4777, 0.2823, 0.8661], ["O", 0.7522, 0.5535, 0.8613], ["O", 0.4975, 0.529, 0.9644], ["O", 0.0773, 0.6425, 0.8645], ["O", 0.9066, 0.6656, 0.7999], ["Al", 0.238, 0.9308, 0.6832], ["Al", 0.0555, 0.7742, 0.7736], ["O", 0.7355, 0.1604, 0.8075], ["Al", 0.8289, 0.4923, 0.9461], ["O", 0.6459, 0.8524, 0.6514], ["O", 0.1497, 0.4315, 0.8473], ["O", 0.3434, 0.175, 0.6538], ["O", 0.5156, 0.0224, 0.9633], ["Al", 0.8942, 0.8045, 0.68], ["O", 0.8783, 0.9138, 0.8079], ["O", 0.7912, 0.6265, 0.9636], ["O", 0.5104, 0.4964, 0.6527], ["O", 0.368, 0.6603, 0.8614], ["O", 0.7665, 0.7131, 0.9126], ["O", 0.8257, 0.6588, 0.6508], ["O", 0.7377, 0.6206, 0.701], ["O", 0.3087, 0.6558, 0.9636], ["Al", 0.1883, 0.5694, 0.8756], ["O", 0.621, 0.1628, 0.7464], ["O", 0.6487, 0.8908, 0.7978], ["O", 0.4549, 0.8542, 0.7536], ["N", 0.9611, 0.8383, 0.8671], ["O", 0.2013, 0.3665, 0.6523], ["O", 0.0048, 0.5394, 0.9633], ["O", 0.3033, 0.8195, 0.6994], ["Al", 0.4616, 0.1151, 0.878], ["O", 0.0618, 0.8724, 0.6992], ["Al", 0.9863, 0.2151, 0.7639], ["Al", 0.1083, 0.9809, 0.734], ["Al", 0.6709, 0.3265, 0.725], ["Si", 0.3785, 0.2411, 0.6881], ["O", 0.1119, 0.6512, 0.7566], ["Al", 0.165, 0.6413, 0.6719], ["Al", 0.7725, 0.9971, 0.6759], ["O", 0.1988, 0.8163, 0.9127], ["O", 0.9513, 0.851, 0.7557], ["Si", 0.6063, 0.161, 0.9396], ["O", 0.4169, 0.4251, 0.757], ["O", 0.1289, 0.873, 0.8097], ["O", 0.1276, 0.1669, 0.8596], ["Al", 0.8031, 0.873, 0.7702], ["Al", 0.6307, 0.0037, 0.7396], ["N", 0.2857, 0.9887, 0.8601], ["Al", 0.5089, 0.5772, 0.7778], ["Al", 0.8557, 0.3426, 0.6695], ["O", 0.001, 0.5039, 0.6508], ["N", 0.2026, 0.3411, 0.9583], ["O", 0.198, 0.5548, 0.9145], ["O", 0.9919, 0.1925, 0.8037]]}, "definitions": "The barrier for holes is the channel's valence edge less the insulator's, and that for electrons is the insulator's conduction edge less the channel's. By our own rule, the glass's valence edge passes over one filled level for every 20 anions, which in oxides usually puts it 0.2 to 0.7 eV under the highest, and with nitrogen can put it further. Its conduction edge passes over up to as many empty levels that are spread over fewer than ten atoms.", "notes_on_the_results": {"known_limit": "Against 12 measured cases on GaN and SiC, ten of this method's conduction edges were within about 0.8 eV, as often high as low. MgO's was about 3 eV too low, and that of an oxide of Al and Ti 1.5 eV too high. So a change in the barrier for electrons between insulators was no better than predicting none. "}, "run_times": ["r²SCAN and HSE06 on the channel's crystal (8 atoms): 8 s on 16 vCPUs (Intel Xeon).", "melt, quench and vibrations of the glass with PET-MAD, 6 runs (124 atoms): 2,139 to 3,249 s each on 4 vCPUs (AMD EPYC).", "r²SCAN relaxation of the glass in the DFT code, 6 runs (124 atoms): 115 to 525 s each on 16 vCPUs (AMD EPYC, Intel Xeon).", "levels of the glass in the DFT code, once with HSE06 and twice with dielectric-dependent PBE0, 6 runs (124 atoms): 134 to 297 s each on 16 vCPUs (AMD EPYC).", "melt and quench of the insulator on the channel with PET-MAD, 10 runs (296 atoms): 666 to 1,850 s each on 16 vCPUs (AMD EPYC, Intel Xeon).", "r²SCAN relaxation of the stack in the DFT code, 10 runs (392 atoms): 153 to 398 s each on 16 vCPUs (AMD EPYC, Intel Xeon)."]}